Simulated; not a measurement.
{"formula": "SrZnAsF", "space_group": "P4/nmm", "property": "point defect", "of": {"defect": "Zn vacancy"}, "method": {"name": "r²SCAN supercell at one k-point, searched from several starting structures in PBEsol, corrected for its size, and set against HSE06's band edges", "program": "VASP 6.6.1, with our DFT code for the band edges and the permittivity, and pydefect 0.10.1 for the correction", "known_error": "This sort of defect wasn't checked systematically, but donors' levels deeper than 0.1 eV were 0.4 eV from measured ones on average, and anion vacancies' 0.6 eV; formation energies were 0.5 eV off for Schottky and Frenkel pairs, nearly all in halides, and a like calculation of neutral oxygen vacancies was 0.8 eV off."}, "notes": ["Charges from +2 to −2 were calculated, in a supercell of 64 atoms whose images lie 11.6 Å apart. There, at one mean-value k-point, away from Γ, VASP relaxed 20 defect structures with PBEsol, and then, with r²SCAN, the best at each charge that the defect held. A relaxation stops, often at its first step in the second functional, once it is predicted to gain under 4 meV more in the first or 8 meV in the second, and that gain is counted. One that runs out of steps may have up to 50 meV left. The size correction (after Kumagai and Oba) uses a static permittivity of 13.1 to 17.0 by axis.", "At a charge of 0 or above, the vacancy's holes can bond the anions around it in many ways. So further starting structures brought those anions together, or moved one towards the empty site. The most promising new structures, if any, were also relaxed in r²SCAN, and count where it finds them clearly lower. A still lower one isn't ruled out."], "caution": "Some of these results are doubtful; see the notes after them.", "values": {"host_band_gap_eV": 1.5, "stable_charges": [0, -1, -2], "transition_levels": [{"charges": "0/-1", "above_valence_band_eV": 0.04, "below_conduction_band_eV": 1.46, "kind": "shallow acceptor"}, {"charges": "-1/-2", "above_valence_band_eV": 0.16, "below_conduction_band_eV": 1.34, "kind": "shallow acceptor"}], "formation_energy_with_fermi_level_at_valence_band_top_eV": {"0": 1.58, "-1": 1.62, "-2": 1.78}, "formation_energy_with_fermi_level_in_mid_gap_eV": 0.27, "growth_for_these_energies": {"favours_the_defect": "most", "chemical_potentials_from_elements_at_0_K_eV": {"Zn": -0.72}, "in_equilibrium_with": ["solid SrF₂ from the Materials Project", "solid Sr₃As₄ from the Materials Project", "solid SrAs₃ from the Materials Project"]}, "opposite_growth": {"chemical_potentials_from_elements_at_0_K_eV": {"Zn": 0.0}, "in_equilibrium_with": ["elemental Zn"], "adds_to_formation_energy_eV": 0.72}}, "structure": {"origin_choice": 2, "cell": {"a": 4.099, "c": 9.124}, "sites": [["Sr", "2c", 0.25, 0.25, 0.3468], ["Zn", "2a", 0.75, 0.25, 0], ["As", "2c", 0.25, 0.25, 0.8318], ["F", "2b", 0.75, 0.25, 0.5]], "relaxed_in": "r²SCAN", "starting_structure": "a calculated one from the Materials Project"}, "ground_state": {"method": "r²SCAN", "program": "our DFT code", "energy_above_hull_meV_per_atom": 0, "magnetic_order": "none"}, "notes_on_the_results": {"notes": ["Aligned by the mean electrostatic potential, HSE06's valence-band top lies 0.22 eV below r²SCAN's, and its conduction-band bottom 0.21 eV above r²SCAN's, whose gap is 1.07 eV with the supercell's settings. Unless it is said below, a deep level stays put while those edges move, so its depth changes by that edge's shift.", "The level (0/−1) is shallow: no deeper state of its hole was found by a search that began in PBEsol, and a hydrogen-like model with a calculated band mass of 0.73 free-electron masses binds it by roughly 0.04 eV. The level (−1/−2) is shallow: no deeper state of its hole was found by a search that began in PBEsol, and a hydrogen-like model with a calculated band mass of 0.73 free-electron masses binds it by roughly 0.16 eV.", "At a charge of −2, its 4 nearest As (at first 2.56 Å away) move about 0.05 Å outwards, and its 4 nearest Zn (at first 2.90 Å away) move about 0.2 Å inwards.", "At a charge of 0 it or the atoms near it can rearrange, but the best such structure that was found misses being stable by 0.02 eV where it comes nearest: its 4 nearest As (at first 2.56 Å away) move by up to 0.2 Å outwards and 0.8 Å inwards, and its 4 nearest Zn (at first 2.90 Å away) move by up to 0.5 Å outwards and 0.2 Å inwards, and two As have formed a bond of 2.65 Å.", "With the Fermi level at the valence-band top, the formation energy is 1.97 eV at a charge of +2. By these runs that charge is never stable, and in a larger cell the defect may not keep it.", "F₂ is taken as no richer than at 1000 K and 1 bar, and all else is at 0 K. With the Fermi level less than 0.62 eV below the conduction-band bottom its energy is below zero, so it would form until it had pushed the Fermi level back.", "The remaining notes are on the crystal's structure and ground state.", "At its size, the gap in r²SCAN is typically 20 to 40% too narrow, by our tests, and can be under half the real one."]}, "run_times": {"this_property": ["Our DFT code, r²SCAN single point (8 atoms, 64 k-points): 6 s on 4 vCPUs (AMD EPYC).", "Our DFT code, HSE06 single point (8 atoms, 147 k-points): 24 s on 16 vCPUs (AMD EPYC).", "Our DFT code, r²SCAN single point with band energies (8 atoms, 128 k-points, bands at 4 k-points): 12 s on 4 vCPUs (Intel Xeon).", "Our DFT code, r²SCAN DFPT Γ-point phonons, permittivity and Born charges with their ground state (8 atoms, 144 k-points, 1,152-point k-mesh for the density and further k-points of its own for the field's response): 74 s on 16 vCPUs (AMD EPYC).", "pydefect, finite-size charge corrections, 18 runs: 2 to 3 s each on 4 vCPUs (Intel Xeon), summing to 37 s.", "Its runs, timed or not, include those on the perfect crystal, and any on an element, but not those behind its hull of competing phases."]}}